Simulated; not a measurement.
{"formula": "Bi2P4O13", "space_group": "C2/c", "property": "elastic stiffness", "method": {"name": "r²SCAN, from the stresses under strains of about 1% with the atoms relaxed, at 0 K", "program": "dft", "known_error": "In our tests of r²SCAN on semiconductors and insulators without moments, the bulk modulus was typically 6% from the measured one (167 crystals), and the shear modulus 4%, mostly too high (57)."}, "notes": ["The constants are the independent ones, in Voigt's notation, with x along a and y in the plane of a and b.", "The first three moduli are a polycrystal's, as Hill's means of Reuss's and Voigt's bounds, and they give the sound speeds and the Debye temperature. The hydrostatic bulk modulus is a single crystal's, in the limit of zero pressure. The minimum conductivity is Cahill's estimate of what vibrations alone would carry in the same solid fully disordered, at high temperature, and isn't the crystal's.", "An elastically stable crystal can still have unstable vibrations.", "The values leave out spin–orbit coupling.", "The remaining notes are on the crystal's structure and ground state.", "With spin–orbit coupling a gap in r²SCAN is usually too narrow, so it needn't be nearer the real one than the gap without."], "structure": {"cell": {"a": 12.035, "b": 6.906, "c": 13.291, "beta": 106.4}, "sites": [["Bi", "8f", 0.1963, -0.0003, 0.0597], ["P", "8f", 0.0105, 0.3569, 0.3632], ["P", "8f", 0.2303, 0.4942, 0.1592], ["O", "4e", 0, 0.267, 0.25], ["O", "8f", 0.0018, 0.1941, 0.4343], ["O", "8f", 0.0966, 0.4994, 0.1569], ["O", "8f", 0.112, 0.4926, 0.3935], ["O", "8f", 0.1999, 0.0061, 0.7272], ["O", "8f", 0.2476, 0.1802, 0.9025], ["O", "8f", 0.249, 0.3276, 0.5988]], "relaxed_in": "r²SCAN", "starting_structure": "a measured one from the Crystallography Open Database"}, "values": {"bulk_modulus_GPa": 51.4, "shear_modulus_GPa": 35.8, "young_modulus_GPa": 87.2, "poisson_ratio": 0.22, "elastically_stable": true, "elastic_constants_GPa": {"C11": 111, "C12": 11.0, "C13": 23.0, "C22": 129, "C23": 27.2, "C33": 118, "C44": 32.5, "C55": 33.1, "C66": 27.1, "C15": 3.4, "C25": -14.3, "C35": -23.1, "C46": -5.0}, "density_g_per_cm3": 4.7, "hydrostatic_bulk_modulus_GPa": 49.4, "bulk_modulus_bounds_GPa": [49.4, 53.3], "shear_modulus_bounds_GPa": [33.3, 38.3], "universal_anisotropy_index": 0.83, "bulk_over_shear_modulus": 1.43, "young_moduli_along_x_y_z_GPa": [103, 119, 94.2], "linear_compressibilities_along_x_y_z_per_TPa": [6.71, 6.47, 7.06], "longitudinal_sound_speed_km_per_s": 4.59, "transverse_sound_speed_km_per_s": 2.76, "mean_sound_speed_km_per_s": 3.05, "debye_temperature_K": 378, "minimum_lattice_thermal_conductivity_W_per_m_K": 0.97}, "ground_state": {"method": "r²SCAN", "program": "dft", "energy_above_hull_meV_per_atom": 0, "magnetic_order": "none"}, "notes_on_the_results": {"notes": ["The remaining notes are on the crystal's structure and ground state.", "Without spin–orbit coupling, a wide gap in r²SCAN of an oxide of Bi is typically within about 10% of the measured edge of absorption."]}, "run_times": {"this_property": ["r²SCAN relaxation in a fixed cell for the elastic constants, 9 runs (38 atoms, 48 k-points): from 14 s (1 step) to 82 s (8 steps) on 16 vCPUs (AMD EPYC), summing to 7.6 min."]}}